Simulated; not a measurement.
{"material": "amorphous Hf₆₀Al₃₅Ta₅ oxide", "family": "amorphous high-κ oxides", "design": {"base": "Hf", "second": "Al", "second_percent": 35, "third": "Ta", "third_percent": 5, "fourth": null, "fourth_percent": 0, "nitrogen": 0}, "nominal_atomic_percent": {"Al": 12.28, "Hf": 21.05, "O": 64.91, "Ta": 1.75}, "method": "One cell of this glass, which learned potentials quenched from the melt and DFT then relaxed. One cell's values scatter about the glass's. Springs kept the hot anions from pairing. So fast a quench leaves more disorder than a real glass has, and the composition may really crystallise or unmix. VASP then calculated the cells in r²SCAN+rVV10 at one k-point, without spin. A cell counts as relaxed if no force is over 0.15 eV/Å. A learned potential proposes how the ions follow a strain or a field, and directions in which it slides are pinned. That can leave one cell's modulus a fifth too high. The moduli are Voigt's averages, an upper bound. Neighbours are counted within 1.32 times the cation's usual distance to its three nearest anions, and their means are over the cations. The mean bond length averages each kind of bond's median. The formation energy is from the elements' crystals and molecules, whose runs had their own cutoff and k-meshes, with no correction. The electrons' responses are plain r²SCAN's. The spectrum is of independent electrons on a finer mesh, with the empty bands raised by HSE06's shift. Tauc's line is fitted where α is 30,000 to 200,000 per cm, and no gap is given where it ends well below the cells' lowest transitions. The index is at 633 nm, from ε∞ in a finite field, with that spectrum's dispersion.", "check_against_measurements": {"summary": "Against measurements on dense films and bulk glasses of oxides and oxynitrides, this method's mean error, and its root-mean-square error in a change, were: density 1% low and 5% (45 cases); Young's modulus 18% low and 21% (29 cases); index 1% high and 3% (34 cases); dielectric constant κ 3% low and 37% (76 cases); Tauc gap 13% low and 23% (31 cases, and 1 with no value). Over amorphous materials of all sorts, they were 1% high and 2% for 50 bond lengths, and 1% high and 13% for 53 coordination numbers. No formation energy or thermal conductivity was compared.", "properties": {"density": {"bar": "met", "least_change_taken_as_resolved": "12%"}, "Young's modulus": {"bar": "missed, with an error in a change of 21% (23% among films), against a bar of 11% and 64% for predicting no change", "least_change_taken_as_resolved": "26%"}, "refractive index": {"bar": "missed, with an error in a change of 4.1% among films, against a bar of 3.5% and 19% for predicting no change", "least_change_taken_as_resolved": "7%"}, "dielectric constant κ": {"bar": "missed, with an error in a change of 37% (45% among films), against a bar of 15% and 90% for predicting no change", "least_change_taken_as_resolved": "57%"}, "Tauc gap": {"bar": "missed, with an error in a change of 23%, against a bar of 9% and 39% for predicting no change", "least_change_taken_as_resolved": "26%"}, "mean bond length": {"bar": "missed, with an error in a change of 2.7% among films, against a bar of 2% and 22% for predicting no change", "least_change_taken_as_resolved": "4%"}, "mean coordination number": {"bar": "missed, with an error in a change of 13% (15% among films), against a bar of 10% and 69% for predicting no change", "least_change_taken_as_resolved": "17%"}}}, "atoms_in_the_cell": {"Al": 12, "Hf": 21, "O": 65, "Ta": 2}, "density_g_per_cm3": 7.575, "youngs_modulus_gpa": 156.945, "mean_coordination": 5.657, "mean_bond_length_angstrom": 2.01, "formation_energy_ev_per_atom": -3.524, "bulk_modulus_gpa": 128.829, "shear_modulus_gpa": 60.505, "failures": [], "structure_from_the_learned_potential": {"cubic_cell_side_angstrom": 10.653, "positions_angstrom": {"Al": [[5.793, 1.887, 7.948], [5.629, 3.653, 3.063], [7.198, 3.151, 5.294], [7.204, 6.674, 9.374], [4.476, 9.109, 2.516], [3.95, 6.186, 2.556], [4.589, 7.614, 5.34], [3.188, 2.845, 8.516], [7.548, 6.43, 4.959], [2.466, 6.469, 6.709], [0.366, 0.001, 1.889], [10.089, 2.309, 4.24]], "Hf": [[5.673, 4.906, 7.209], [9.567, 8.236, 7.415], [4.085, 1.299, 4.764], [6.603, 9.722, 5.773], [4.012, 7.094, 9.993], [1.109, 7.546, 1.997], [7.664, 10.498, 2.295], [5.795, 9.877, 10.307], [2.508, 10.017, 10.444], [8.618, 5.464, 1.806], [1.155, 3.372, 6.393], [8.789, 3.914, 8.343], [8.145, 1.464, 10.124], [5.804, 4.331, 0.17], [9.504, 8.864, 10.619], [3.391, 2.189, 1.074], [10.443, 5.899, 5.201], [0.174, 0.616, 7.636], [1.349, 9.077, 4.97], [3.653, 10.23, 7.454], [2.353, 3.997, 3.641]], "O": [[1.818, 5.286, 5.499], [2.206, 5.992, 2.725], [1.411, 9.582, 3.003], [6.035, 9.393, 1.704], [10.196, 5.465, 9.039], [7.472, 5.637, 0.096], [5.205, 2.941, 1.515], [5.749, 2.565, 4.434], [6.548, 0.588, 8.998], [2.219, 4.42, 7.929], [0.44, 7.451, 3.992], [7.111, 2.973, 7.043], [2.641, 6.771, 8.505], [10.621, 9.684, 6.274], [10.631, 1.534, 2.745], [9.914, 4.052, 1.956], [4.909, 8.87, 6.628], [0.83, 9.151, 0.556], [3.363, 8.485, 1.147], [4.371, 7.605, 3.481], [8.829, 6.865, 6.08], [7.445, 1.527, 1.36], [8.461, 2.714, 4.299], [1.8, 3.413, 1.775], [5.22, 5.63, 9.136], [7.48, 5.503, 8.031], [9.195, 3.299, 10.331], [9.907, 7.079, 1.216], [6.02, 7.906, 9.878], [6.416, 7.751, 5.007], [2.79, 2.849, 5.348], [4.054, 1.202, 8.563], [10.008, 0.991, 0.332], [4.631, 3.274, 7.5], [7.506, 10.506, 4.227], [0.082, 1.68, 5.806], [6.727, 4.924, 5.369], [5.376, 0.736, 6.44], [1.616, 2.051, 7.907], [0.601, 7.083, 6.751], [2.645, 0.017, 5.761], [0.378, 3.844, 4.336], [4.58, 5.94, 0.945], [2.798, 7.929, 5.657], [7.977, 9.35, 7.012], [4.216, 0.338, 0.532], [8.693, 7.629, 9.226], [4.343, 6.131, 6.353], [7.85, 9.98, 0.036], [6.813, 4.643, 2.235], [9.293, 1.799, 8.286], [9.472, 9.678, 2.026], [10.054, 9.707, 8.859], [8.748, 6.016, 3.734], [3.38, 2.144, 3.098], [4.3, 4.742, 3.486], [1.097, 3.589, 10.124], [6.774, 3.077, 9.509], [4.529, 10.283, 3.801], [1.869, 10.195, 8.53], [3.8, 3.393, 10.126], [9.968, 4.313, 6.71], [1.72, 0.951, 0.827], [1.86, 6.485, 0.178], [4.031, 9.138, 9.302]], "Ta": [[1.302, 5.333, 9.421], [0.086, 2.738, 0.895]]}}, "structure_relaxed_by_dft": {"cubic_cell_side_angstrom": 10.626, "positions_angstrom": {"Al": [[5.778, 1.902, 7.97], [5.616, 3.639, 3.052], [7.184, 3.145, 5.281], [7.189, 6.651, 9.336], [4.468, 9.091, 2.51], [3.932, 6.175, 2.548], [4.57, 7.603, 5.328], [3.171, 2.85, 8.504], [7.528, 6.427, 4.936], [2.449, 6.444, 6.699], [0.369, 10.621, 1.866], [10.062, 2.303, 4.215]], "Hf": [[5.656, 4.888, 7.182], [9.547, 8.203, 7.402], [4.069, 1.309, 4.759], [6.582, 9.717, 5.766], [4.015, 7.08, 9.964], [1.084, 7.533, 2.007], [7.654, 10.474, 2.297], [5.778, 9.849, 10.3], [2.506, 9.991, 10.419], [8.599, 5.44, 1.79], [1.15, 3.364, 6.371], [8.771, 3.906, 8.323], [8.12, 1.438, 10.083], [5.784, 4.33, 0.172], [9.482, 8.85, 10.59], [3.387, 2.191, 1.061], [10.408, 5.881, 5.185], [0.18, 0.605, 7.606], [1.36, 9.082, 4.95], [3.65, 10.223, 7.448], [2.346, 3.992, 3.624]], "O": [[1.809, 5.269, 5.477], [2.19, 5.979, 2.721], [1.432, 9.567, 2.977], [6.037, 9.35, 1.714], [10.174, 5.438, 9.045], [7.462, 5.604, 0.072], [5.199, 2.927, 1.505], [5.732, 2.56, 4.43], [6.53, 0.563, 8.97], [2.21, 4.422, 7.89], [0.436, 7.449, 3.99], [7.087, 2.968, 7.025], [2.645, 6.753, 8.495], [10.6, 9.639, 6.26], [10.61, 1.519, 2.732], [9.903, 4.04, 1.951], [4.889, 8.853, 6.615], [0.835, 9.121, 0.55], [3.383, 8.462, 1.13], [4.348, 7.591, 3.476], [8.804, 6.861, 6.056], [7.439, 1.526, 1.352], [8.436, 2.716, 4.269], [1.795, 3.401, 1.759], [5.217, 5.617, 9.104], [7.467, 5.493, 7.993], [9.156, 3.278, 10.31], [9.866, 7.059, 1.221], [6.013, 7.883, 9.851], [6.397, 7.75, 4.987], [2.787, 2.846, 5.332], [4.032, 1.211, 8.604], [9.983, 0.952, 0.324], [4.609, 3.263, 7.485], [7.495, 10.507, 4.229], [0.078, 1.667, 5.773], [6.715, 4.915, 5.343], [5.34, 0.746, 6.452], [1.623, 2.042, 7.876], [0.599, 7.033, 6.76], [2.625, 0.028, 5.752], [0.373, 3.834, 4.321], [4.572, 5.925, 0.944], [2.778, 7.912, 5.649], [7.961, 9.332, 6.996], [4.207, 0.327, 0.564], [8.672, 7.608, 9.206], [4.327, 6.115, 6.333], [7.825, 9.952, 0.049], [6.791, 4.633, 2.219], [9.275, 1.8, 8.257], [9.46, 9.643, 2.03], [10.029, 9.691, 8.836], [8.732, 5.993, 3.719], [3.381, 2.149, 3.081], [4.29, 4.73, 3.467], [1.093, 3.529, 10.07], [6.724, 3.036, 9.467], [4.522, 10.26, 3.8], [1.859, 10.166, 8.508], [3.77, 3.442, 10.107], [9.936, 4.308, 6.692], [1.706, 0.955, 0.813], [1.85, 6.462, 0.196], [4.029, 9.125, 9.27]], "Ta": [[1.314, 5.303, 9.413], [0.084, 2.713, 0.886]]}}, "run_times": ["melt and quench on the learned potential PET-MAD-S 1.6 (with VASP's single points, to correct its pressure), 6 runs (99 to 100 atoms): 5,852 to 9,553 s each on 4 vCPUs (AMD EPYC).", "r²SCAN+rVV10 relaxation in VASP, 6 runs (99 to 100 atoms): 252 to 929 s each on 16 vCPUs (AMD EPYC, Intel Xeon).", "r²SCAN response to a field in VASP, 4 runs (99 to 100 atoms): 1,087 to 1,509 s each on 16 vCPUs (AMD EPYC).", "r²SCAN+rVV10 force constants in VASP, 4 runs (99 to 100 atoms): 547 to 1,237 s each on 16 vCPUs (AMD EPYC).", "r²SCAN+rVV10 elastic constants in VASP, 6 runs (99 to 100 atoms): 857 to 1,570 s each on 16 vCPUs (AMD EPYC, Intel Xeon).", "HSE06 levels in VASP, 4 runs (99 to 100 atoms): 176 to 201 s each on 16 vCPUs (AMD EPYC, Intel Xeon).", "r²SCAN optical spectrum in VASP, 4 runs (99 to 100 atoms): 513 to 966 s each on 16 vCPUs (AMD EPYC)."]}